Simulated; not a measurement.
{"formula": "SiO2", "space_group": "C2/c", "property": "refractive index and optical absorption", "method": {"name": "r²SCAN by independent particles, moved to HSE06's gap, without excitons, local fields, phonons or spin–orbit coupling", "program": "dft", "known_error": "In our tests on 54 crystals with direct gaps over 1.2 eV, it missed the refractive index measured below the gap by 3% on average, while Abbe numbers were about a quarter too high, and absorption near the edge was often only half the measured."}, "notes": ["The onsets share the error of HSE06's gap. In our tests on 19 crystals other than halides to which it gave over 6 eV, HSE06 missed the measured gap, mostly an edge of absorption, by 0.65 eV on average, and was usually too narrow.", "The remaining notes are on the crystal's structure and ground state.", "The gap in r²SCAN is typically 20 to 30% too narrow, by our tests."], "structure": {"cell": {"a": 13.793, "b": 4.868, "c": 8.713, "beta": 128.86}, "sites": [["Si", "4e", 0, 0.0315, 0.25], ["Si", "8f", 0.1666, 0.2519, 0.1536], ["O", "8f", 0.0642, 0.2247, 0.1861], ["O", "8f", 0.1056, 0.161, 0.9317], ["O", "8f", 0.212, 0.4331, 0.6869]], "relaxed_in": "r²SCAN", "starting_structure": "a measured one from the Crystallography Open Database"}, "values": {"refractive_index_at_long_wavelengths": 1.52, "electronic_permittivity": 2.32, "refractive_index_at_589_nm": 1.53, "birefringence_at_long_wavelengths": 0.004, "birefringence_at_589_nm": 0.004, "abbe_number": 93, "onset_of_direct_absorption_at_1_per_μm_eV": 9.21, "onset_above_band_gap_eV": 1.44, "onset_of_direct_absorption_at_10_per_μm_eV": 9.56, "direct_absorption_at_589_nm_per_μm": 0, "efficiency_of_an_ideal_solar_cell_0.5_μm_thick_by_direct_absorption_percent": 0.0}, "measured": ["Measured on SiO2 (phase not stated): electronic permittivity 2.3 (from n squared).", "Measured on SiO2 (α-quartz, P3121): electronic permittivity 2.4.", "Measured on SiO2 (amorphous): refractive index 1.458 (fibre core).", "Measured on SiO2 (phase not stated): refractive index 1.55 (average index).", "Measured on SiO2 (amorphous, fused quartz): refractive index 1.46 (visible).", "Measured on SiO2 (quartz, P3121): size of the birefringence 0.009 (amethyst quartz).", "Measured on SiO2 (quartz, P3121): size of the birefringence 0.009 (approximate value)."], "ground_state": {"method": "r²SCAN", "program": "dft", "energy_above_hull_meV_per_atom": 0, "magnetic_order": "none"}, "notes_on_the_results": {"notes": ["Every transition is moved up by 1.19 eV, which makes the least direct gap 7.96 eV, as in HSE06. The band gap in HSE06 is 7.77 eV, and without phonons nothing is absorbed between the two.", "The transition across r²SCAN's least direct gap, at Γ, is forbidden or nearly so: its Kane energy 2|p|²/m is under 0.01 eV. The first transition at that point whose mean Kane energy is 1 eV or more lies 1.28 eV higher.", "Direct absorption that is under 1 per μm, but can still matter in a thick piece, begins at the least direct gap of 7.96 eV.", "The polarisations' onsets lie close together: their spread, from where one reaches 1 per μm to where all do, is 0.08 eV.", "Up to 15 eV, the mean ε₂, smoothed, has a peak of 3.5 at 11.8 eV."]}, "run_times": {"this_property": ["HSE06 single point with band energies (18 atoms, 30 k-points, bands at 1 k-point): 40 s on 16 vCPUs (Intel Xeon).", "r²SCAN single point with independent-particle optics, 2 runs (18 atoms, 72 k-points): 17 s (1 k-point for the optics, 39 empty bands) and 3.5 min (58 empty bands) on 4 vCPUs (Intel Xeon).", "Together these used 26 vCPU-minutes."]}}